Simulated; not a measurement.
{"series": "Scattering at the faces of Cu (fcc), with one adsorbed Ti in the cell", "what_changes": "the face", "about": "These values are gathered from the members' own records, and the series may have further members that aren't given here. A pair of members is compared in the methods that have both. The methods disagree on it if two put it in opposite orders, each by more than any stated margin, and it's otherwise too close to tell if one is within that margin. Signs are counted likewise. A percentage is null where the mean size is within the margin. Agreement between methods doesn't show that they're right.", "quantities": [{"quantity": "the defect's cross-section, in Å²", "methods_and_checks": ["Plane-wave PAW DFT in the DFT code gave the probabilities with which the face reflects each Bloch state at the Fermi level of a half-infinite crystal into each other one. Boltzmann's equation then gave what that costs a current along the face, with the crystal's own band velocities and one mean free path for all states. Nothing is fitted. Structures were relaxed in r²SCAN (with rVV10 under a sheet), in cells about 1 nm wide, but for steps and ordered layers. A learned potential first relaxed any defects and roughness, and annealed or melted any cover that was laid at random, which may have ordered. All methods share those structures. Faces and their endings were chosen by their geometry, and not by their energies. drift_lost is 0 for a face that keeps every electron's velocity along it, and 1 for a diffuse one, and it passes 1 where electrons are turned back. One minus it is the specularity that gives a thick film the same resistivity under Fuchs' boundary condition on this crystal's own Fermi surface. That isn't the one that the free-electron formula would fit, nor the share that keeps its wavevector. The added resistivity times the thickness is for one such face on a film that is much thicker than the mean free path, and doesn't depend on that path. Both are means over the current's directions in the face, unless one is named. A point defect's cross-section is the rise in drift_lost over the flat bare face's, times the area for each defect. The atoms are frozen. Left out are roughness on scales beyond the cell, any conduction by surface states or by a covering layer itself, collisions while an electron lingers at the face, and a thin film's own quantised bands. This method missed its lab check. The main method differed from 14 measured rises in resistivity of thin single-crystal films, of 6 elemental metals, by a factor of 1.8 on average (all too low), with a guessed roughness or cover and the other face diffuse. In the one magnet it was over fourfold too low. It differed from 12 measured effects of covering or roughening a face by a factor of 2.0 on average, and on differences between one metal's covers did hardly better than predicting none. Nearly all of those measurements are from one laboratory. No compound has a firm check. Earlier calculations of scattering at faces missed too. For adsorbates in eight small cells, a cutoff of 570 eV, a thicker slab and a denser self-consistent mesh each moved drift_lost by at most 1.5%, four times the summed k-points by at most 3% (but one bare face's by 7%), and a deeper and finer relaxation by at most 6%. Cells 1.5 times as wide moved it by at most 3% for four rough faces and by +13% for an oxidised one, and raised four lone adsorbates' cross-sections by 0 to 23%. A smearing of 0.2 eV can itself change a face's reflections. Quantum wave packets, in tight-binding models fitted to DFT, were run on wide unrelaxed films 4 to 10 nm thick, with a lifetime of 15 fs. Their rise over the bulk's resistivity was the following multiple of this model's for the same finite film: 1.07 to 1.4 for rough Cu(111) and Cu(100), 1.4 to 1.6 for rough Rh(111), 1.6 to 2.4 for rough Mo(100), 0.8 to 0.9 for flat Cu(111), 1.2 to 1.3 for flat Rh(111), and 1.6 to 1.9 for flat Mo(100). On flat Cu(100) they gave a rise of 2 to 4%, where this model gives under 0.5%."], "members": [{"member": "Cu(111)"}, {"member": "Cu(100)"}, {"member": "Cu(110)", "note": "It has one in each 108 Å². Its own record has a doubt.", "r²SCAN": 40.3, "PBEsol": 39.4, "LAK": 40.0}]}, {"quantity": "the rise in resistivity times thickness for one defect on each nm², in µΩ cm nm", "methods_and_checks": ["Plane-wave PAW DFT in the DFT code gave the probabilities with which the face reflects each Bloch state at the Fermi level of a half-infinite crystal into each other one. Boltzmann's equation then gave what that costs a current along the face, with the crystal's own band velocities and one mean free path for all states. Nothing is fitted. Structures were relaxed in r²SCAN (with rVV10 under a sheet), in cells about 1 nm wide, but for steps and ordered layers. A learned potential first relaxed any defects and roughness, and annealed or melted any cover that was laid at random, which may have ordered. All methods share those structures. Faces and their endings were chosen by their geometry, and not by their energies. drift_lost is 0 for a face that keeps every electron's velocity along it, and 1 for a diffuse one, and it passes 1 where electrons are turned back. One minus it is the specularity that gives a thick film the same resistivity under Fuchs' boundary condition on this crystal's own Fermi surface. That isn't the one that the free-electron formula would fit, nor the share that keeps its wavevector. The added resistivity times the thickness is for one such face on a film that is much thicker than the mean free path, and doesn't depend on that path. Both are means over the current's directions in the face, unless one is named. A point defect's cross-section is the rise in drift_lost over the flat bare face's, times the area for each defect. The atoms are frozen. Left out are roughness on scales beyond the cell, any conduction by surface states or by a covering layer itself, collisions while an electron lingers at the face, and a thin film's own quantised bands. This method missed its lab check. The main method differed from 14 measured rises in resistivity of thin single-crystal films, of 6 elemental metals, by a factor of 1.8 on average (all too low), with a guessed roughness or cover and the other face diffuse. In the one magnet it was over fourfold too low. It differed from 12 measured effects of covering or roughening a face by a factor of 2.0 on average, and on differences between one metal's covers did hardly better than predicting none. Nearly all of those measurements are from one laboratory. No compound has a firm check. Earlier calculations of scattering at faces missed too. For adsorbates in eight small cells, a cutoff of 570 eV, a thicker slab and a denser self-consistent mesh each moved drift_lost by at most 1.5%, four times the summed k-points by at most 3% (but one bare face's by 7%), and a deeper and finer relaxation by at most 6%. Cells 1.5 times as wide moved it by at most 3% for four rough faces and by +13% for an oxidised one, and raised four lone adsorbates' cross-sections by 0 to 23%. A smearing of 0.2 eV can itself change a face's reflections. Quantum wave packets, in tight-binding models fitted to DFT, were run on wide unrelaxed films 4 to 10 nm thick, with a lifetime of 15 fs. Their rise over the bulk's resistivity was the following multiple of this model's for the same finite film: 1.07 to 1.4 for rough Cu(111) and Cu(100), 1.4 to 1.6 for rough Rh(111), 1.6 to 2.4 for rough Mo(100), 0.8 to 0.9 for flat Cu(111), 1.2 to 1.3 for flat Rh(111), and 1.6 to 1.9 for flat Mo(100). On flat Cu(100) they gave a rise of 2 to 4%, where this model gives under 0.5%."], "members": [{"member": "Cu(111)"}, {"member": "Cu(100)"}, {"member": "Cu(110)", "note": "It has one in each 108 Å². Its own record has a doubt.", "r²SCAN": 5.3, "PBEsol": 5.16, "LAK": 5.27}]}]}